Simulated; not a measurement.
{"material": "amorphous SiO₂/largely crystalline HfO₂ with an oxide layer of 75% Al and 25% Gd", "family": "dipole layers between amorphous silica and largely crystalline hafnia", "design": {"dopant": "Al", "codopant": "Gd", "share": 25}, "added_cations_1e14_per_cm2": {"Al": 5.44, "Gd": 1.81}, "method": "Learned potentials made this structure. NEP89 quenched the two films, and PET-MAD relaxed them, and then, with every mass set to 25 u, melted the middle of the stack at 5000 K, held it at 3200 K for 4.5 ps, cooled it to 1400 K in 9 ps and then to 100 K, and relaxed it. r²SCAN in VASP at 420 eV (PAW, Γ point, dipole correction) then relaxed it for up to 12 steps, towards 0.12 eV/Å. Atoms tagged 0 stayed where the potentials put them, and those tagged 2 moved as one body. A threshold shift is the vacuum step of a blank, which is the same stack with a layer of HfO₂, less this stack's. The learned potential is poor for open 4f shells, so it melted Y in place of Gd, and only the DFT relaxation tells the two apart. There Gd is trivalent, with its 4f electrons held in the core, so their levels are left out of the gap. Our DFT code has no PAW file of Eu, Gd or Yb with 4f in the core, so VASP calculated these cells. The undoped ones are our DFT code's.", "check_against_measurements": "This method missed its check: for six elements, differences between mean shifts were 0.32 V off, where 0.25 was allowed and predicting no change gives 0.44. That supports a large change's direction, and not its size. The other quantities are unchecked. Measured with Al alone, in other stacks: +40 mV for each 10¹⁴/cm² (Suarez-Segovia et al., IEEE Electron Device Letters), and +0.12 V for 0.56 nm of its oxide (Zheng et al., IEEE Transactions on Electron Devices, 2022). Measured with Gd alone, in other stacks: about −0.35 V from a cap of unknown dose, though +0.11 V without the gate's silicon overlayer (Caraveo-Frescas et al., Applied Physics Letters, 2012).", "limits": "There is no silicon channel, gate metal or fixed charge, and the layer was put at the interface by hand. The potentials have no explicit long-range electrostatics. PET-MAD's energies favour large dipoles more than r²SCAN's do, so it probably exaggerates differences between layers. The slab's free faces can set its gap. The melt's height is fixed by an assumed volume for each oxide, which the added thickness mostly repeats.", "note": "This is one small glass. Its step scatters from glass to glass by 0.6 to 1.2 V, depending on the layer, so only the mean of many is a prediction. A state's shares are of its weight inside VASP's PAW spheres, and another division would give other shares.", "zero_of_the_shifts": "The blank only adds HfO₂ to HfO₂, which should shift nothing, yet its vacuum step lies 0.26 ± 0.05 V from that of the stack with no layer, for an unknown cause. So the zero of these shifts is unsure by about that much, and those from the blank were mostly more negative than the measured ones. This layer's mean shift is negative from the blank and positive from the stack with no layer, so the calculation doesn't show which way it moves a threshold.", "threshold_shift_of_all_cells_V": {"mean": -0.094, "standard_error": 0.076, "cells": 127, "mean_from_the_stack_with_no_layer": 0.171}, "r2SCAN": {"vacuum_step_hafnia_less_silica_eV": -1.491, "slab_gap_eV": 4.072, "highest_filled_state_shares": {"O": 0.96, "Si": 0.0, "Hf": 0.01, "Al": 0.0, "Gd": 0.02}, "lowest_empty_state_shares": {"O": 0.18, "Si": 0.0, "Hf": 0.81, "Al": 0.0, "Gd": 0.01}, "threshold_shift_V": -0.286, "largest_force_left_eV_per_angstrom": 0.251, "dopants": {"Al": {"effective_coordination_number": 4.15, "oxygen_bond_angstrom": 1.803, "share_of_its_oxygens_on_Si": 0.57, "share_of_its_oxygens_on_Hf": 0.43}, "Gd": {"effective_coordination_number": 5.29, "oxygen_bond_angstrom": 2.318, "share_of_its_oxygens_on_Si": 0.67, "share_of_its_oxygens_on_Hf": 0.42}}, "Si_O_Si_bridges": 38, "oxygens_on_one_Si": 19, "O_O_bonds": 0}, "structure_from_the_learned_potentials": {"cell_angstrom": [10.5, 10.5, 29.0], "elements": "O O Si O Si Si Si O O O O Si O O O O O O O Si O Si O Si O Si Si O O Si O Si O O O O O Si O O Si O Si Si O O Si O O O O Si Si O O O Si O Si O O O O O O O O Si O Si Si O O O O O Hf O O Hf Hf Hf O O Hf O O O O O Hf O O Hf Hf Hf Hf O O O O O Hf O Hf O O O Hf O O O O O O O Hf Hf Hf Hf Hf O Hf Hf O O O O O O Hf O O Hf O O O Hf O O Hf O O O O O Al O O O O O Al Al O O Gd O O Al Al O Al Gd", "tags": "10101110010010010110101010010010010000111011101000000100111001110110001011212111111121122221121212111121122121122222111111212111111121111221111111111111111111111111", "positions_angstrom": [[2.216, 4.086, 11.035], [4.858, 1.587, 7.609], [5.077, 6.97, 9.513], [4.294, 5.002, 6.687], [8.897, 5.05, 12.104], [1.03, 3.404, 11.791], [7.277, 7.272, 13.264], [9.667, 4.363, 6.092], [8.791, 8.791, 8.235], [0.306, 2.357, 10.785], [9.619, 6.216, 7.755], [8.195, 3.984, 6.712], [4.392, 6.094, 10.762], [8.882, 0.385, 5.14], [7.023, 5.058, 6.356], [8.18, 2.367, 10.691], [2.601, 3.229, 5.876], [3.799, 1.38, 12.45], [8.459, 9.027, 11.004], [2.325, 1.642, 5.977], [1.197, 5.126, 17.605], [7.65, 1.052, 5.986], [7.034, 8.814, 13.042], [9.894, 7.629, 8.491], [1.531, 2.518, 13.119], [5.708, 5.776, 6.944], [1.197, 8.036, 6.216], [8.743, 6.798, 12.334], [0.794, 8.129, 7.813], [0.125, 5.529, 6.661], [5.963, 8.066, 10.239], [8.999, 10.402, 8.241], [2.305, 1.253, 7.58], [4.138, 4.835, 13.007], [0.942, 1.291, 5.234], [7.701, 0.554, 7.538], [5.988, 5.991, 8.532], [3.509, 1.893, 8.486], [3.719, 1.466, 10.008], [5.716, 0.104, 11.173], [4.343, 6.318, 12.451], [0.524, 9.231, 5.363], [4.151, 0.361, 11.172], [2.551, 1.313, 13.526], [1.244, 6.948, 15.74], [8.339, 3.732, 8.309], [1.234, 5.36, 15.978], [3.242, 3.494, 8.496], [4.696, 9.592, 7.052], [5.389, 7.23, 6.282], [7.774, 2.646, 5.933], [4.857, 0.524, 6.351], [4.173, 8.086, 6.96], [8.231, 4.906, 10.664], [3.883, 7.493, 8.454], [3.593, 0.827, 5.368], [7.616, 3.624, 9.807], [3.163, 9.615, 11.104], [9.617, 8.036, 11.374], [1.544, 5.079, 7.321], [6.196, 0.616, 5.453], [8.057, 4.606, 13.398], [10.403, 4.528, 12.257], [10.127, 7.274, 10.053], [0.556, 6.672, 5.595], [9.453, 0.425, 9.671], [3.304, 7.506, 12.852], [10.387, 0.167, 5.72], [2.803, 8.039, 6.099], [2.924, 4.26, 7.091], [9.478, 1.44, 10.918], [10.269, 0.291, 7.331], [5.009, 2.749, 20.623], [8.429, 1.013, 21.114], [6.064, 4.542, 22.036], [5.568, 1.249, 17.778], [1.789, 6.288, 23.013], [5.004, 6.349, 20.514], [9.728, 9.308, 14.688], [1.624, 6.095, 19.326], [6.235, 6.048, 17.748], [8.192, 4.817, 15.377], [4.203, 9.77, 16.893], [8.399, 8.148, 21.05], [9.474, 1.04, 22.79], [7.571, 2.553, 19.253], [6.623, 7.985, 18.004], [6.062, 1.041, 22.043], [8.26, 2.789, 23.137], [3.118, 8.04, 22.974], [6.952, 6.294, 21.418], [9.428, 0.764, 17.209], [3.012, 4.52, 19.337], [1.789, 9.785, 23.016], [4.087, 8.045, 21.198], [6.952, 2.791, 21.418], [10.287, 2.467, 16.343], [8.258, 6.284, 23.133], [7.598, 6.294, 19.514], [10.145, 6.719, 19.141], [1.43, 9.821, 17.133], [10.097, 9.545, 19.303], [9.476, 4.54, 22.778], [0.201, 1.001, 15.088], [6.442, 2.99, 17.501], [3.114, 1.038, 22.964], [0.037, 2.782, 22.074], [8.26, 5.483, 17.323], [6.952, 9.792, 21.421], [8.443, 4.465, 21.017], [2.58, 6.399, 21.159], [8.257, 9.786, 23.144], [0.036, 6.287, 22.077], [0.036, 9.786, 22.086], [6.061, 8.041, 22.045], [0.749, 4.535, 23.85], [4.075, 4.51, 21.083], [4.029, 1.045, 21.087], [6.126, 9.849, 17.483], [9.215, 4.88, 19.151], [1.539, 2.96, 19.194], [8.149, 2.965, 16.164], [9.474, 8.04, 22.786], [8.657, 8.15, 18.898], [3.116, 4.542, 22.962], [0.525, 4.523, 20.095], [2.538, 9.725, 21.089], [2.445, 7.988, 18.919], [4.457, 3.112, 16.683], [3.041, 1.036, 19.073], [3.511, 1.32, 16.947], [5.009, 9.758, 20.496], [0.749, 1.04, 23.86], [9.119, 1.083, 19.173], [7.001, 9.764, 15.802], [1.772, 10.331, 13.293], [9.948, 3.054, 18.362], [1.788, 2.787, 23.011], [0.748, 8.034, 23.858], [7.525, 10.03, 19.226], [1.535, 9.962, 19.212], [9.194, 8.583, 16.975], [1.675, 2.324, 17.216], [2.55, 2.723, 21.13], [7.818, 7.019, 14.808], [0.426, 8.522, 12.184], [8.279, 8.653, 15.442], [5.844, 4.421, 18.702], [6.036, 3.565, 9.905], [9.525, 0.736, 12.358], [5.934, 6.532, 12.878], [3.132, 1.286, 15.007], [10.322, 9.964, 16.333], [10.448, 10.492, 13.594], [6.171, 4.79, 15.973], [10.341, 4.479, 15.515], [4.264, 3.68, 11.136], [2.57, 4.684, 15.401], [0.571, 1.244, 19.782], [2.204, 8.796, 12.297], [4.213, 4.72, 15.956], [4.345, 6.309, 16.868], [6.747, 9.215, 11.299], [2.858, 8.033, 16.682]]}, "structure_after_r2SCAN": {"cell_angstrom": [10.5, 10.5, 29.0], "elements": "O O Si O Si Si Si O O O O Si O O O O O O O Si O Si O Si O Si Si O O Si O Si O O O O O Si O O Si O Si Si O O Si O O O O Si Si O O O Si O Si O O O O O O O O Si O Si Si O O O O O Hf O O Hf Hf Hf O O Hf O O O O O Hf O O Hf Hf Hf Hf O O O O O Hf O Hf O O O Hf O O O O O O O Hf Hf Hf Hf Hf O Hf Hf O O O O O O Hf O O Hf O O O Hf O O Hf O O O O O Al O O O O O Al Al O O Gd O O Al Al O Al Gd", "tags": "10101110010010010110101010010010010000111011101000000100111001110110001011212111111121122221121212111121122121122222111111212111111121111221111111111111111111111111", "positions_angstrom": [[2.181, 4.193, 11.094], [4.858, 1.587, 7.609], [5.039, 6.938, 9.526], [4.294, 5.002, 6.687], [8.776, 5.148, 12.029], [0.904, 3.528, 11.725], [7.168, 7.323, 13.172], [9.667, 4.363, 6.092], [8.791, 8.791, 8.235], [0.17, 2.549, 10.66], [9.619, 6.216, 7.755], [8.195, 3.984, 6.712], [4.307, 6.05, 10.782], [8.882, 0.385, 5.14], [7.023, 5.058, 6.356], [8.045, 2.397, 10.61], [2.601, 3.229, 5.876], [3.616, 1.441, 12.471], [8.316, 9.1, 10.954], [2.325, 1.642, 5.977], [1.056, 6.137, 17.203], [7.65, 1.052, 5.986], [6.955, 8.902, 13.056], [9.894, 7.629, 8.491], [1.316, 2.578, 13.016], [5.708, 5.776, 6.944], [1.197, 8.036, 6.216], [8.605, 6.888, 12.259], [0.794, 8.129, 7.813], [0.125, 5.529, 6.661], [5.857, 8.068, 10.287], [8.999, 10.402, 8.241], [2.305, 1.253, 7.58], [4.04, 5.029, 13.287], [0.942, 1.291, 5.234], [7.701, 0.554, 7.538], [5.988, 5.991, 8.532], [3.509, 1.893, 8.486], [3.665, 1.511, 10.025], [5.541, 0.125, 11.234], [4.215, 6.427, 12.446], [0.524, 9.231, 5.363], [3.981, 0.401, 11.211], [2.304, 1.384, 13.484], [0.94, 7.25, 14.99], [8.339, 3.732, 8.309], [0.871, 5.744, 15.59], [3.242, 3.494, 8.496], [4.696, 9.592, 7.052], [5.389, 7.23, 6.282], [7.774, 2.646, 5.933], [4.857, 0.524, 6.351], [4.173, 8.086, 6.96], [8.137, 4.969, 10.585], [3.883, 7.493, 8.454], [3.593, 0.827, 5.368], [7.524, 3.677, 9.751], [2.934, 9.716, 11.141], [9.484, 8.121, 11.331], [1.544, 5.079, 7.321], [6.196, 0.616, 5.453], [7.854, 4.751, 13.274], [10.289, 4.653, 12.209], [10.051, 7.311, 10.061], [0.556, 6.672, 5.595], [9.449, 0.465, 9.655], [3.163, 7.594, 12.764], [10.387, 0.167, 5.72], [2.803, 8.039, 6.099], [2.924, 4.26, 7.091], [9.396, 1.554, 10.828], [10.269, 0.291, 7.331], [4.359, 3.034, 20.417], [7.75, 1.308, 20.916], [5.387, 4.818, 21.835], [5.075, 1.549, 17.586], [1.112, 6.564, 22.811], [4.326, 6.607, 20.346], [9.255, 9.567, 14.576], [0.971, 6.388, 19.163], [5.65, 6.294, 17.389], [7.831, 5.034, 15.263], [3.596, 10.04, 16.892], [7.726, 8.421, 20.851], [8.797, 1.316, 22.589], [7.06, 2.929, 19.029], [6.013, 8.215, 17.813], [5.385, 1.318, 21.842], [7.583, 3.066, 22.936], [2.442, 8.316, 22.773], [6.275, 6.57, 21.216], [8.912, 1.03, 17.064], [2.323, 4.775, 19.16], [1.112, 10.062, 22.815], [3.376, 8.314, 20.959], [6.276, 3.067, 21.217], [9.846, 2.71, 16.221], [7.581, 6.56, 22.932], [6.942, 6.533, 19.33], [9.487, 6.917, 18.921], [0.801, 9.927, 17.054], [9.478, 9.76, 19.142], [8.799, 4.816, 22.576], [-0.161, 1.217, 15.027], [5.924, 3.292, 17.188], [2.438, 1.314, 22.762], [-0.639, 3.058, 21.873], [7.703, 5.684, 17.185], [6.276, 10.068, 21.22], [7.764, 4.728, 20.86], [1.914, 6.632, 20.998], [7.581, 10.062, 22.942], [-0.64, 6.563, 21.876], [-0.641, 10.062, 21.884], [5.385, 8.318, 21.843], [0.072, 4.811, 23.649], [3.407, 4.795, 20.902], [3.386, 1.315, 20.923], [5.528, 10.085, 17.319], [8.514, 5.058, 18.997], [0.937, 3.169, 19.09], [7.75, 3.187, 15.983], [8.797, 8.316, 22.585], [8.037, 8.363, 18.712], [2.44, 4.818, 22.761], [-0.122, 4.79, 19.822], [1.886, 10.041, 20.94], [1.955, 8.28, 18.953], [4.045, 3.37, 16.253], [2.432, 1.312, 18.943], [3.074, 1.662, 16.874], [4.352, 10.038, 20.31], [0.072, 1.316, 23.658], [8.502, 1.328, 18.999], [6.381, 9.999, 15.622], [1.521, 10.408, 13.309], [9.448, 3.318, 18.164], [1.111, 3.063, 22.809], [0.071, 8.31, 23.656], [6.9, 10.301, 19.036], [0.917, 10.197, 19.07], [8.53, 8.862, 16.798], [1.216, 2.675, 17.104], [1.91, 2.992, 20.968], [7.558, 7.156, 14.744], [0.258, 8.589, 12.168], [7.7, 8.966, 15.164], [5.223, 4.692, 18.355], [5.936, 3.632, 9.871], [9.414, 0.884, 12.268], [5.813, 6.662, 12.724], [2.791, 1.404, 14.975], [9.738, 10.173, 16.247], [10.199, 10.667, 13.591], [5.815, 4.988, 15.674], [9.946, 4.805, 15.5], [4.221, 3.668, 11.212], [2.064, 4.814, 15.11], [-0.068, 1.463, 19.635], [1.991, 8.868, 12.338], [3.827, 4.933, 15.258], [3.953, 6.555, 16.269], [6.621, 9.285, 11.29], [2.276, 8.175, 16.548]]}, "run_times": ["melt and quench of 2 cells with the learned potential PET-MAD, 64 runs (164 atoms): 2,095 to 5,584 s each on 4 vCPUs (AMD EPYC, Intel Xeon).", "r²SCAN relaxation in VASP, 128 runs (164 atoms): 663 to 18,390 s each on 16 vCPUs (AMD EPYC, Intel Xeon).", "HSE06 single point in VASP, 4 runs (164 atoms): 1,049 to 1,639 s each on 16 vCPUs (AMD EPYC, Intel Xeon)."]}